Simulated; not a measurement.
{"formula": "NbVFe", "space_group": "Amm2", "property": "orbital make-up of the electronic states", "method": {"name": "r²SCAN, with Löwdin's projections of the states", "program": "our DFT code", "known_error": "In our tests on 61 crystals, our DFT code and VASP agreed within 0.05 eV on a centre and 1 point on a share nine times in ten, but another choice of orbitals often changes a share by 10 to 60% of itself, and typically moves a centre by 0.1 eV, or by 0.3 for an early metal's d and 0.7 for a metal's p."}, "notes": ["Our DFT code projects the states on free atoms' orbitals, made orthogonal by Löwdin's method, and our own script averages over energy, so counts and shares are approximate.", "A shell's centre is the mean energy of the middle 80% of its filled states, over all its element's atoms, and its marks are the means around their 10% and 90% points. Its count includes its share of the bonds, so a formally empty shell has one too.", "Energies are from the Fermi level, and states are counted down to −12 eV, or −17 for Nb 4d and V 3d. A shell may have gaps between its marks, so its centre is a mean and needn't be a level. Weight in a distant band can pull a mark far out, and the centre too.", "Densities of states are of both spins, and are converged to about 5%, except beside narrow peaks and in dips. Those at the Fermi level are averaged over about 0.1 eV, so beside a steep edge they take in its tail.", "The rest of the states lies in shells that aren't named, such as most elements' outer s, or in no orbital, as between the atoms. Most metals' empty p shells aren't projected on, so their neighbours' counts and shares take in part of that weight.", "The remaining notes are on the crystal's structure and ground state.", "r²SCAN puts the magnetic metals Cr, Fe and Co too low in energy beside many of their compounds, so one that has been made can seem unstable, most of all where that element is among its competing phases.", "r²SCAN can give a metal moments that are too large, or that the real one lacks, and can choose the wrong order."], "values": {"filled_shells": {"Nb 4d": {"electrons_per_atom": 4.3, "centre_eV": -1.91, "lower_mark_eV": -4.0, "upper_mark_eV": -0.4}, "V 3d": {"electrons_per_atom": 4.0, "centre_eV": -1.69, "lower_mark_eV": -3.5, "upper_mark_eV": -0.5}, "Fe 3d": {"electrons_per_atom": 6.7, "centre_eV": -2.6, "lower_mark_eV": -4.2, "upper_mark_eV": -0.9}}, "states_at_the_fermi_level_per_eV_per_atom": 0.66, "mean_states_per_eV_per_atom_in_ranges_from_the_fermi_level": {"−1.5 to 0 eV": 1.34, "−0.3 to 0 eV": 0.9, "0 to 0.3 eV": 0.68, "0 to 1.5 eV": 0.96}, "shares_at_the_fermi_level_percent": {"Nb 4d": 34, "V 3d": 31, "Fe 3d": 24, "the rest": 10}, "states_at_the_fermi_level_per_eV_per_atom_of_its_element": {"Nb 4d": 0.68, "V 3d": 0.62, "Fe 3d": 0.48}}, "structure": {"cell": {"a": 8.091, "b": 4.969, "c": 8.565}, "sites": [["Nb", "4c", 0.1924, 0, 0], ["Nb", "4c", 0.3112, 0, 0.3326], ["V", "2a", 0, 0, 0.4945], ["V", "2b", 0.5, 0, 0.8274], ["V", "4d", 0, 0.2486, 0.2482], ["Fe", "4c", 0.253, 0, 0.6615], ["Fe", "4e", 0.5, 0.2455, 0.0753]], "relaxed_in": "r²SCAN", "starting_structure": "a guess, made by putting other elements into another crystal's structure, and relaxing or resizing it with learned potentials"}, "ground_state": {"method": "r²SCAN", "program": "our DFT code", "energy_above_hull_meV_per_atom": 6, "magnetic_order": "antiferromagnetic"}, "notes_on_the_results": {"notes": ["Within 1.5 eV of the Fermi level the density of states, per eV and atom and averaged over about 0.1 eV, is highest (1.93) at the lower end of that range. Within 1.5 eV of the Fermi level it is lowest (0.63) at +0.05 eV."]}, "run_times": {"this_property": ["Our DFT code, r²SCAN single point with density of states (24 atoms, 192 k-points, 900-point k-mesh for the density of states, spin-polarised): 3.5 min on 16 vCPUs (AMD EPYC)."]}}